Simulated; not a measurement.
{"formula": "CsCl2", "space_group": "I4/mmm", "property": "spin–orbit splittings at the band edges", "method": {"name": "r²SCAN with spin–orbit coupling", "program": "dft", "known_error": "In our tests on 11 semiconductors with no atom heavier than tellurium, r²SCAN's split-off energies were typically 5% under the measured ones (in Carrier and Wei, arXiv:cond-mat/0403409), while its gaps are usually too narrow, and its spin splittings have had only one test against measurement (Sakano et al., arXiv:1205.3005)."}, "notes": ["The bands, and so the gap, were made self-consistent with spin–orbit coupling, with no atom moved.", "The crystal has an inversion, which with time reversal keeps every level twofold, so no band's spins are split.", "Coordinates of k are in the reciprocal axes of the conventional cell.", "The remaining notes are on the crystal's structure and ground state.", "The gap of a halide in r²SCAN+rVV10 is typically 25 to 35% too narrow, by our tests."], "structure": {"cell": {"a": 4.676, "c": 20.339}, "sites": [["Cs", "4e", 0, 0, 0.1449], ["Cl", "4e", 0, 0, 0.3125], ["Cl", "4e", 0, 0, 0.4461]], "relaxed_in": "r²SCAN+rVV10", "starting_structure": "a calculated one, made by putting other elements into a structure from the Materials Project or the Crystallography Open Database and relaxing it with the learned potential PET-OMat"}, "values": {"r²SCAN_gap_without_the_coupling_eV": 2.55, "r²SCAN_gap_with_the_coupling_eV": 2.54, "valence_top_at": "near k = (0.14, 0, 0.97)", "conduction_bottom_at": "zone-boundary point k = (0, 0, 1)", "valence_spin_splitting_meV": 0, "valence_spin_splitting_coefficient_α_eV_Å": 0, "conduction_spin_splitting_meV": 0, "conduction_spin_splitting_coefficient_α_eV_Å": 0}, "ground_state": {"method": "r²SCAN+rVV10", "program": "dft", "energy_above_hull_meV_per_atom": 28, "magnetic_order": "none"}, "notes_on_the_results": {"notes": ["Without the coupling, neither edge is a threefold level that lies clear of the other bands, so no split-off energy is given."]}, "run_times": {"this_property": ["r²SCAN single point, 2 runs (6 atoms): 5 s (75 k-points) and 7 s (243 k-points) on 4 vCPUs (Intel Xeon).", "r²SCAN single point with band energies, 2 runs (6 atoms, 75 k-points): 6 s (bands at 12 k-points) and 9 s (bands at 50 k-points) on 4 vCPUs (Intel Xeon).", "r²SCAN+SOC single point with band energies (6 atoms, 75 k-points, with a search for the band edges over many further k-points): 5 s on 16 vCPUs (Intel Xeon).", "Together these used 3.1 vCPU-minutes."]}}